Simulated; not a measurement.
{"formula": "Rb3Ru2Br9", "space_group": "P6_3/mmc", "property": "Mössbauer parameters", "of": {"nucleus": "99Ru"}, "method": {"name": "r²SCAN+rVV10", "program": "dft", "known_error": "In our tests its isomer shifts missed 11 measured ones by 0.06 mm/s on average, of a range of 1.9."}, "notes": ["The parameters are for atoms at rest. Velocities are for the γ ray of 89.4 keV. The coupling is eQVzz, for the excited level's tabulated quadrupole moment Q of +231 mb (Stone, IAEA, INDC(NDS)-0833, 2021).", "The isomer shift is against Ru metal, from the density at the nucleus by a straight line that is fitted to the measured shifts of 11 sites. Four of those are complex ions, which we calculated in salts of our own choice. We haven't compared this nucleus's calculated couplings with measured ones."], "caution": "The crystal's structure or ground state is in some doubt; see the notes after the results.", "values": {"sites": {"Ru": {"isomer_shift_mm_per_s": -0.65, "quadrupole_coupling_mm_per_s": 1.29, "Vzz_1e21_V_per_m2": 16.6, "asymmetry": 0, "Vzz_axis": "along c (towards a neighbouring Ru)"}}}, "structure": {"cell": {"a": 7.338, "c": 17.814}, "sites": [["Rb", "2b", 0, 0, 0.25], ["Rb", "4f", "1/3", "2/3", 0.069], ["Ru", "4f", "1/3", "2/3", 0.6741], ["Br", "6h", 0.4995, -0.001, 0.25], ["Br", "12k", 0.1736, 0.3472, 0.5922]], "relaxed_in": "r²SCAN+rVV10", "starting_structure": "a guess, made by putting other elements into another crystal's structure, and relaxing or resizing it with learned potentials"}, "ground_state": {"method": "r²SCAN+rVV10", "program": "dft", "energy_above_hull_meV_per_atom": 0, "magnetic_order": "none"}, "notes_on_the_results": {"notes": ["By Löwdin's projections, Ru's d orbitals hold 7.01 electrons, and dxy + dx²−y² − (dxz + dyz)/2 − dz² is +0.49, with z along the axis of Vzz. These counts move charge from anions to cations, so they compare only between sites with like neighbours, and to about 0.03 electron. A positive imbalance makes Vzz more positive, but uneven p orbitals, which aren't counted, often outweigh it.", "The remaining notes are on the crystal's structure and ground state.", "In r²SCAN+rVV10, a gap as narrow as this crystal's is often half the real one, or less."]}, "run_times": {"this_property": ["r²SCAN+rVV10 single point with electric field gradients (28 atoms, 75 k-points): 16 s on 16 vCPUs (Intel Xeon).", "r²SCAN+rVV10 single point (28 atoms, 75 k-points): 16 s on 16 vCPUs (Intel Xeon).", "Together these used 8.5 vCPU-minutes."]}}